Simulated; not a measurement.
{"formula": "Sr2MgWO6", "space_group": "C2/m", "property": "orbital make-up of the electronic states", "method": {"name": "r²SCAN, with Löwdin's projections of the states", "program": "our DFT code", "known_error": "In our tests on 61 crystals, our DFT code and VASP agreed within 0.05 eV on a centre and 1 point on a share nine times in ten, but another choice of orbitals often changes a share by 10 to 60% of itself, and typically moves a centre by 0.1 eV, or by 0.3 for an early metal's d and 0.7 for a metal's p."}, "notes": ["Our DFT code projects the states on free atoms' orbitals, made orthogonal by Löwdin's method, and our own script averages over energy, so counts and shares are approximate.", "A shell's centre is the mean energy of the middle 80% of its filled states, over all its element's atoms, and its marks are the means around their 10% and 90% points. Its count includes its share of the bonds, so a formally empty shell has one too.", "What a shell has below the lowest energy that is counted, as in the 2s bands of N, O and F, is left out, so its count can be short.", "Energies are from the valence-band top, and states are counted down to −12 eV. A shell may have gaps between its marks, so its centre is a mean and needn't be a level. Weight in a distant band can pull a mark far out, and the centre too.", "The shares of the highest filled and the lowest empty state are means over any states that are degenerate with them. Those within 0.3 eV can differ, since a flatter band nearby can outweigh that state.", "The rest of the states lies in shells that aren't named, such as most elements' outer s, or in no orbital, as between the atoms. Most metals' empty p shells aren't projected on, so their neighbours' counts and shares take in part of that weight.", "The empty d shell of Sr is projected on for the shares, and not for the counts.", "The d shell of Sr is wide enough to take in part of the neighbours' states, so its weight in the filled states can be too high.", "These states are calculated without spin–orbit coupling, which would split W 5d.", "The remaining notes are on the crystal's structure and ground state.", "In a wide-gap oxide of Ti, V, Nb, Ta, Mo or W, the gap in r²SCAN is typically 0 to 15% below the measured edge of absorption, by our tests."], "values": {"filled_shells": {"W 5d": {"electrons_per_atom": 3.1, "centre_eV": -4.16, "lower_mark_eV": -4.9, "upper_mark_eV": -3.4}, "O 2p": {"electrons_per_atom": 5.1, "centre_eV": -2.07, "lower_mark_eV": -4.5, "upper_mark_eV": -0.4}}, "shares_within_0.3_eV_of_the_valence_band_top_percent": {"O 2p": 97, "Sr 4d": 2, "the rest": 1}, "shares_within_0.3_eV_of_the_conduction_band_bottom_percent": {"W 5d": 64, "O 2p": 23, "Sr 4d": 8, "the rest": 5}, "shares_of_the_highest_filled_state_percent": {"O 2p": 98, "Sr 4d": 2, "the rest": 1}, "shares_of_the_lowest_empty_state_percent": {"W 5d": 69, "O 2p": 16, "Sr 4d": 10, "the rest": 5}}, "structure": {"cell": {"a": 9.676, "b": 5.587, "c": 5.618, "beta": 125.43}, "sites": [["Sr", "4i", 0.2502, 0, 0.7478], ["Mg", "2a", 0, 0, 0], ["W", "2d", 0, 0.5, 0.5], ["O", "4i", 0.2593, 0, 0.2106], ["O", "8j", 0.0253, 0.2582, 0.2852]], "relaxed_in": "r²SCAN", "starting_structure": "a calculated one from the Alexandria database"}, "ground_state": {"method": "r²SCAN", "program": "our DFT code", "energy_above_hull_meV_per_atom": 0, "magnetic_order": "none"}, "run_times": {"this_property": ["Our DFT code, r²SCAN single point with density of states, 2 runs (10 atoms, 7×7×7 k-mesh, 14×14×14 k-mesh for the density of states): 28 to 30 s each on 16 vCPUs (AMD EPYC).", "Of these, the runs added for the analysis of the shells (methods run: r²SCAN) used 8.0 vCPU-minutes.", "Of these, the runs added for the analysis of the band edges (methods run: r²SCAN) used 7.5 vCPU-minutes.", "A calculation may also rest on runs that weren't added for it."]}}